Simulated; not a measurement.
{"formula": "AuAlSe2", "space_group": "I-42m", "property": "electric field gradients and quadrupole couplings", "method": {"name": "r²SCAN+rVV10", "program": "dft", "known_error": "These runs use's own PAW data, which differ from the ground state's."}, "notes": ["The gradients are for atoms at rest. Vzz is the tensor's principal value of largest size. A coupling is the size of eQVzz/h, for the isotope's tabulated quadrupole moment Q (Stone, IAEA, INDC(NDS)-0833, 2021).", "Spin–orbit coupling is left out, which can move the gradients at and beside Au. In our tests it moved some heavy elements' by next to nothing, and Bi's in Bi₂Se₃ by over half.", "The remaining notes are on the crystal's structure and ground state.", "The gap in r²SCAN+rVV10 is typically 20 to 30% too narrow, by our tests.", "With spin–orbit coupling a gap in r²SCAN+rVV10 is usually too narrow, so it needn't be nearer the real one than the gap without."], "caution": "The crystal's structure or ground state is in some doubt; see the notes after the results.", "values": {"sites": {"Au": {"Vzz_1e21_V_per_m2": -50.2, "asymmetry": 0.61, "Vzz_axis": "at right angles to c (towards a neighbouring Se)", "isotope": "197Au", "quadrupole_coupling_size_MHz": 664, "highest_NQR_line_MHz": 352}, "Al": {"Vzz_1e21_V_per_m2": 0.6, "asymmetry": 0.0, "isotope": "27Al", "quadrupole_coupling_size_MHz": 2.13, "highest_NQR_line_MHz": 0.638}, "Se": {"Vzz_1e21_V_per_m2": -11.1, "asymmetry": 0.35}}}, "structure": {"cell": {"a": 5.603, "c": 12.926}, "sites": [["Au", "4e", 0, 0, 0.1084], ["Al", "4d", 0, 0.5, 0.25], ["Se", "8i", 0.2007, 0.2007, 0.3612]], "relaxed_in": "r²SCAN+rVV10", "starting_structure": "a calculated one from the Open Quantum Materials Database"}, "ground_state": {"method": "r²SCAN+rVV10", "program": "dft", "energy_above_hull_meV_per_atom": 91, "magnetic_order": "none"}, "notes_on_the_results": {"notes": ["By Löwdin's projections in the DFT code, Au's d orbitals hold 9.71 electrons, and dxy + dx²−y² − (dxz + dyz)/2 − dz² is +0.19, with z along the axis of Vzz. These counts move charge from anions to cations, so they compare only between sites with like neighbours, and to about 0.03 electron. A positive imbalance makes Vzz more positive, but uneven p orbitals, which aren't counted, often outweigh it.", "The gradient at Au is less sure than the known error says. Those of linear gold(I) were 11 to 38% too small, and those of square-planar gold(III) up to 1.9 mm/s off, most of all where the measured one is near zero.", "The remaining notes are on the crystal's structure and ground state.", "Another structure of this formula, one built by analogy with a form of AuAlTe₂, in space group Ibam, lies 90 meV per atom below the crystal."]}, "run_times": {"this_property": ["r²SCAN+rVV10 single point with electric field gradients (8 atoms, 200 k-points): 36 s on 4 vCPUs (Intel Xeon).", "r²SCAN+rVV10 single point (8 atoms, 200 k-points): 37 s on 4 vCPUs (Intel Xeon).", "Together these used 4.9 vCPU-minutes."]}}